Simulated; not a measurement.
{"formula": "C10H14ClMnN5O5", "space_group": "P-1", "property": "electric field gradients and quadrupole couplings", "method": {"name": "r²SCAN+rVV10", "program": "dft", "known_error": "In our tests on 74 crystals, none a known magnet or with a U, 83 quadrupole couplings lay typically 10% from the measured ones, but small ones can be far off, and in four salts with nearly degenerate d orbitals Fe's Mössbauer splittings were mostly 1.6 to 3 times too large."}, "notes": ["The gradients are for atoms at rest. Vzz is the tensor's principal value of largest size. A coupling is the size of eQVzz/h, for the isotope's tabulated quadrupole moment Q (Stone, IAEA, INDC(NDS)-0833, 2021). A site's number counts its element's sites in the structure's order.", "The gradients are those of the magnetic state, whose order, uneven filling of the orbitals or slight distortion can give a site a gradient or an asymmetry that the structure's symmetry forbids. Where it makes a site's atoms differ, the largest is given. An NQR line leaves out the hyperfine field of that order, which would split it.", "Our tests had no ²H, and no ¹⁴N in a molecule. Where water or a CH₃, NH₃ or NH₄ group turns, a measured coupling is an average, and can be far smaller.", "The remaining notes are on the crystal's structure and ground state.", "r²SCAN makes azides too stable beside N₂. So an azide can seem stable though the real one would release energy by giving off N₂.", "Without a U, the gap in r²SCAN+rVV10 of a compound with moments on an open d shell can be several times too narrow.", "r²SCAN+rVV10 can choose the wrong magnetic order, or give one to a crystal that really has none."], "caution": "Some of these results are doubtful; see the notes after them.", "values": {"sites": {"Mn": {"Vzz_1e21_V_per_m2": -1.93, "asymmetry": 0.67, "isotope": "55Mn", "quadrupole_coupling_size_MHz": 15.4, "highest_NQR_line_MHz": 4.31}, "C1": {"Vzz_1e21_V_per_m2": -3.12, "asymmetry": 0.21}, "C2": {"Vzz_1e21_V_per_m2": 2.94, "asymmetry": 0.16}, "C3": {"Vzz_1e21_V_per_m2": 3.14, "asymmetry": 0.25}, "C4": {"Vzz_1e21_V_per_m2": 2.74, "asymmetry": 0.31}, "C5": {"Vzz_1e21_V_per_m2": -3.1, "asymmetry": 0.13}, "C6": {"Vzz_1e21_V_per_m2": -3.23, "asymmetry": 0.25}, "C7": {"Vzz_1e21_V_per_m2": 2.62, "asymmetry": 0.38}, "C8": {"Vzz_1e21_V_per_m2": 3.18, "asymmetry": 0.22}, "C9": {"Vzz_1e21_V_per_m2": 3.45, "asymmetry": 0.31}, "C10": {"Vzz_1e21_V_per_m2": -2.98, "asymmetry": 0.13}, "O1": {"Vzz_1e21_V_per_m2": -12.1, "asymmetry": 0.82, "isotope": "17O", "quadrupole_coupling_size_MHz": 7.49, "highest_NQR_line_MHz": 2.04}, "O2": {"Vzz_1e21_V_per_m2": 26.1, "asymmetry": 0.36, "isotope": "17O", "quadrupole_coupling_size_MHz": 16.1, "highest_NQR_line_MHz": 4.72}, "O3": {"Vzz_1e21_V_per_m2": 25.7, "asymmetry": 0.33, "isotope": "17O", "quadrupole_coupling_size_MHz": 15.9, "highest_NQR_line_MHz": 4.68}, "O4": {"Vzz_1e21_V_per_m2": -13.9, "asymmetry": 0.82, "isotope": "17O", "quadrupole_coupling_size_MHz": 8.61, "highest_NQR_line_MHz": 2.35}, "O5": {"Vzz_1e21_V_per_m2": -13.5, "asymmetry": 0.67, "isotope": "17O", "quadrupole_coupling_size_MHz": 8.36, "highest_NQR_line_MHz": 2.33}, "N1": {"Vzz_1e21_V_per_m2": -1.03, "asymmetry": 0.2, "isotope": "14N", "quadrupole_coupling_size_MHz": 0.511, "highest_NQR_line_MHz": 0.409}, "N2": {"Vzz_1e21_V_per_m2": -0.74, "asymmetry": 0.36, "isotope": "14N", "quadrupole_coupling_size_MHz": 0.367, "highest_NQR_line_MHz": 0.308}, "N3": {"Vzz_1e21_V_per_m2": 4.1, "asymmetry": 0.26, "isotope": "14N", "quadrupole_coupling_size_MHz": 2.03, "highest_NQR_line_MHz": 1.65}, "N4": {"Vzz_1e21_V_per_m2": 4.41, "asymmetry": 0.16, "isotope": "14N", "quadrupole_coupling_size_MHz": 2.18, "highest_NQR_line_MHz": 1.72}, "N5": {"Vzz_1e21_V_per_m2": 4.3, "asymmetry": 0.12, "isotope": "14N", "quadrupole_coupling_size_MHz": 2.12, "highest_NQR_line_MHz": 1.66}, "N6": {"Vzz_1e21_V_per_m2": 4.56, "asymmetry": 0.1, "isotope": "14N", "quadrupole_coupling_size_MHz": 2.25, "highest_NQR_line_MHz": 1.75}, "H1": {"Vzz_1e21_V_per_m2": 3.41, "asymmetry": 0.11, "isotope": "2H", "quadrupole_coupling_size_MHz": 0.236, "highest_NQR_line_MHz": 0.183}, "H2": {"Vzz_1e21_V_per_m2": 3.04, "asymmetry": 0.15, "isotope": "2H", "quadrupole_coupling_size_MHz": 0.21, "highest_NQR_line_MHz": 0.166}, "H3": {"Vzz_1e21_V_per_m2": 2.69, "asymmetry": 0.12, "isotope": "2H", "quadrupole_coupling_size_MHz": 0.186, "highest_NQR_line_MHz": 0.145}, "H4": {"Vzz_1e21_V_per_m2": 2.74, "asymmetry": 0.08, "isotope": "2H", "quadrupole_coupling_size_MHz": 0.189, "highest_NQR_line_MHz": 0.146}, "H5": {"Vzz_1e21_V_per_m2": 2.69, "asymmetry": 0.08, "isotope": "2H", "quadrupole_coupling_size_MHz": 0.186, "highest_NQR_line_MHz": 0.143}, "H6": {"Vzz_1e21_V_per_m2": 2.63, "asymmetry": 0.09, "isotope": "2H", "quadrupole_coupling_size_MHz": 0.181, "highest_NQR_line_MHz": 0.14}, "H7": {"Vzz_1e21_V_per_m2": 2.65, "asymmetry": 0.08, "isotope": "2H", "quadrupole_coupling_size_MHz": 0.183, "highest_NQR_line_MHz": 0.141}, "H8": {"Vzz_1e21_V_per_m2": 2.82, "asymmetry": 0.08, "isotope": "2H", "quadrupole_coupling_size_MHz": 0.195, "highest_NQR_line_MHz": 0.15}, "H9": {"Vzz_1e21_V_per_m2": 2.66, "asymmetry": 0.09, "isotope": "2H", "quadrupole_coupling_size_MHz": 0.184, "highest_NQR_line_MHz": 0.142}, "H10": {"Vzz_1e21_V_per_m2": 3.64, "asymmetry": 0.12, "isotope": "2H", "quadrupole_coupling_size_MHz": 0.251, "highest_NQR_line_MHz": 0.196}, "H11": {"Vzz_1e21_V_per_m2": 2.91, "asymmetry": 0.07, "isotope": "2H", "quadrupole_coupling_size_MHz": 0.201, "highest_NQR_line_MHz": 0.154}, "H12": {"Vzz_1e21_V_per_m2": 2.92, "asymmetry": 0.16, "isotope": "2H", "quadrupole_coupling_size_MHz": 0.202, "highest_NQR_line_MHz": 0.159}, "H13": {"Vzz_1e21_V_per_m2": 3.29, "asymmetry": 0.15, "isotope": "2H", "quadrupole_coupling_size_MHz": 0.228, "highest_NQR_line_MHz": 0.179}, "H14": {"Vzz_1e21_V_per_m2": 3.93, "asymmetry": 0.11, "isotope": "2H", "quadrupole_coupling_size_MHz": 0.271, "highest_NQR_line_MHz": 0.211}, "Cl": {"Vzz_1e21_V_per_m2": 4.23, "asymmetry": 0.33, "Vzz_axis": "at 52° to the line to its nearest atom, an H", "isotope": "35Cl", "quadrupole_coupling_size_MHz": 8.35, "highest_NQR_line_MHz": 4.25}}}, "structure": {"cell": {"a": 6.757, "b": 10.376, "c": 10.858, "alpha": 67.37, "beta": 76.31, "gamma": 83.92}, "sites": [["Mn", "2i", 0.1996, 0.2726, 0.9079], ["C", "2i", 0.2301, 0.7974, 0.3093], ["C", "2i", 0.2348, 0.9027, 0.356], ["C", "2i", 0.2413, 0.1237, 0.4656], ["C", "2i", 0.2461, 0.8718, 0.4918], ["C", "2i", 0.2499, 0.2239, 0.5181], ["C", "2i", 0.2477, 0.6272, 0.5252], ["C", "2i", 0.2522, 0.981, 0.5453], ["C", "2i", 0.2527, 0.7299, 0.5751], ["C", "2i", 0.2744, 0.9471, 0.6792], ["C", "2i", 0.2866, 0.0498, 0.7273], ["O", "2i", 0.0635, 0.587, 0.1411], ["O", "2i", 0.2351, 0.5619, 0.3473], ["O", "2i", 0.2854, 0.284, 0.6949], ["O", "2i", 0.3887, 0.6557, 0.9041], ["O", "2i", 0.3996, 0.4452, 0.8207], ["N", "1a", 0, 0, 0], ["N", "1d", 0.5, 0, 0], ["N", "2i", 0.0286, 0.8789, 0.0456], ["N", "2i", 0.2359, 0.6618, 0.3936], ["N", "2i", 0.2724, 0.1867, 0.6484], ["N", "2i", 0.4255, 0.1115, 0.9805], ["H", "2i", 0.0663, 0.4905, 0.1451], ["H", "2i", 0.1153, 0.5832, 0.2204], ["H", "2i", 0.2194, 0.8147, 0.2063], ["H", "2i", 0.2281, 1.0091, 0.2837], ["H", "2i", 0.2237, 0.161, 0.3608], ["H", "2i", 0.241, 0.3355, 0.4621], ["H", "2i", 0.2537, 0.5163, 0.5845], ["H", "2i", 0.2608, 0.6959, 0.6812], ["H", "2i", 0.2876, 0.8407, 0.7495], ["H", "2i", 0.2853, 0.6467, 0.9867], ["H", "2i", 0.3114, 0.0286, 0.8276], ["H", "2i", 0.401, 0.5185, 0.8581], ["H", "2i", 0.4681, 0.5555, 0.241], ["H", "2i", 0.5174, 0.6741, 0.9191], ["Cl", "2i", 0.1281, 0.2937, 0.1357]], "relaxed_in": "r²SCAN+rVV10", "starting_structure": "a measured one from the Crystallography Open Database"}, "ground_state": {"method": "r²SCAN+rVV10", "program": "dft", "energy_above_hull_meV_per_atom": 310, "magnetic_order": "antiferromagnetic"}, "notes_on_the_results": {"notes": ["By Löwdin's projections, Cl's p orbital along the axis of Vzz holds 1.85 electrons, and the two across it 1.91 each on average. These counts move charge from anions to cations, so they compare only between sites with like neighbours, and to about 0.03 electron. In our tests an imbalance of under 0.2 electron followed the gradient poorly.", "Where the asymmetry is near 1, Vzz's sign and axis say little.", "The remaining notes are on the crystal's structure and ground state.", "Its volume ends 6% smaller than in the measured structure from which it began. The calculation leaves out thermal and zero-point expansion."]}, "run_times": {"this_property": ["r²SCAN+rVV10 single point with electric field gradients (72 atoms, 72 k-points, spin-polarised): 3.8 min on 16 vCPUs (AMD EPYC).", "r²SCAN+rVV10 single point (72 atoms, 72 k-points, spin-polarised): 5.0 min on 16 vCPUs (AMD EPYC).", "Together these used 2.4 vCPU-hours."]}}